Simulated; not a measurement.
{"formula": "SrBi2Se4", "space_group": "Cmcm", "property": "electric field gradients and quadrupole couplings", "method": {"name": "r²SCAN+rVV10", "program": "dft", "known_error": "In our tests on 74 crystals, 83 quadrupole couplings of various elements lay typically 10% from the measured ones, and within 25% four times in five, though small ones can be far off."}, "notes": ["The gradients are for atoms at rest. Vzz is the tensor's principal value of largest size. A coupling is the size of eQVzz/h, for the isotope's tabulated quadrupole moment Q (Stone, IAEA, INDC(NDS)-0833, 2021, and for Bi arXiv:2503.19488). A site's number counts its element's sites in the structure's order. The gradients are calculated with harder PAW data than usual, which can change the gradients at elements other than Bi by about a tenth.", "Spin–orbit coupling is left out, which can move the gradients at and beside Bi. In our tests it moved some heavy elements' by next to nothing, and Bi's in Bi₂Se₃ by over half.", "The remaining notes are on the crystal's structure and ground state.", "The ground state's two gaps alone don't show whether spin–orbit coupling has inverted the bands.", "Without spin–orbit coupling, the gap in r²SCAN+rVV10 of a compound of Pb, Bi or Po can be far wider than the real one, as it is in PbTe and Bi₂Te₃.", "With spin–orbit coupling a gap in r²SCAN+rVV10 is usually too narrow, unless the bands are inverted, so it needn't be nearer the real one than the gap without."], "caution": "Some of these results are doubtful; see the notes after them.", "values": {"sites": {"Sr": {"Vzz_1e21_V_per_m2": 5.2, "asymmetry": 0.36, "isotope": "87Sr", "quadrupole_coupling_size_MHz": 38.4, "highest_NQR_line_MHz": 6.33}, "Bi": {"Vzz_1e21_V_per_m2": -12.7, "asymmetry": 0.03, "Vzz_axis": "towards a neighbouring Se", "isotope": "209Bi", "quadrupole_coupling_size_MHz": 129, "highest_NQR_line_MHz": 21.6}, "Se1": {"Vzz_1e21_V_per_m2": -23.9, "asymmetry": 0.03}, "Se2": {"Vzz_1e21_V_per_m2": 20.9, "asymmetry": 0.87}, "Se3": {"Vzz_1e21_V_per_m2": -9.01, "asymmetry": 0.28}}}, "structure": {"cell": {"a": 4.18, "b": 13.761, "c": 14.245}, "sites": [["Sr", "4c", 0, 0.1133, 0.25], ["Bi", "8f", 0, 0.3656, 0.0713], ["Se", "4a", 0, 0, 0], ["Se", "4c", 0, 0.4545, 0.25], ["Se", "8f", 0, 0.2732, 0.6183]], "relaxed_in": "r²SCAN+rVV10", "starting_structure": "a calculated one from the Alexandria database"}, "ground_state": {"method": "r²SCAN+rVV10", "program": "dft", "energy_above_hull_meV_per_atom": 34, "magnetic_order": "none"}, "notes_on_the_results": {"notes": ["Among the atoms of Bi, Vzz lies along 2 different directions.", "By Löwdin's projections, Bi's p orbital along the axis of Vzz holds 0.77 electrons, and the two across it 0.74 each on average. These counts move charge from anions to cations, so they compare only between sites with like neighbours, and to about 0.03 electron. In our tests an imbalance of under 0.2 electron followed the gradient poorly.", "Where the asymmetry is near 1, Vzz's sign and axis say little."]}, "run_times": {"this_property": ["r²SCAN+rVV10 single point with electric field gradients (14 atoms, 96 k-points, 800 eV cutoff): 1.9 min on 4 vCPUs (AMD EPYC).", "r²SCAN+rVV10 single point (14 atoms, 96 k-points): 30 s on 4 vCPUs (AMD EPYC).", "Together these used 9.4 vCPU-minutes."]}}